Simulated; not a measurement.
{"property": "adsorption energy", "adsorbate": "CH3", "adsorbate_name": "methyl radical", "adsorbate_formula": "CH3", "surface": "Ir(111), with a quarter layer of O in fcc hollows (2×2)", "series": ["Adsorption of CHx on Ir(111), with a quarter layer of O in fcc hollows (2×2), changing the number of H", "Adsorption of the radicals CH3, NH2, OH and F on Ir(111), with a quarter layer of O in fcc hollows (2×2), changing the element"], "definition": "The energy of the slab with one adsorbate, less those of the relaxed clean slab and the free adsorbate, so that a negative one means binding. It has no zero-point, thermal or spin–orbit term.", "method": "Plane-wave PAW DFT, with a dipole correction and Gaussian smearing of 0.2 eV, extrapolated to none. r²SCAN+rVV10 relaxed the slabs at a cutoff of 570 eV with a shifted 2×2 mesh, and their energies are single points with a shifted 3×3 mesh. rev-vdW-DF2, vdW-DF2 and RPBE each relaxed the lowest structure and its references again, with no search of its own (so a looser form may be lower in it) and with the slab scaled to its own lattice, at 510 eV (570 for vdW-DF2). The free adsorbate is in a box, at Γ with 0.01 eV of smearing. The DFT code's cutoffs are the middle of a smooth edge, and its single points have its search for lower electronic states. The slab's runs have no spin, and that with the adsorbate was tested for a magnetic state.", "slab": "The slab was cut from the bulk crystal, with 4 atomic layers. The lowest 2 are held at the bulk's places. Its cell has 64 Ir and 4 O, and one adsorbate on one side, which is 0.98 per nm².", "search": "The learned potential PET-MAD with D3 and another learned potential proposed poses from 208 starts and 48 further moves. DFT took a few steps in 10 trials, and went on to relax 2. The search was for the whole molecule, and didn't look for its reactions, whose products may lie much lower. Starts were put in contact, so a barrier may lie between the gas and a structure here.", "known_errors": "This sort of face wasn't checked against measurements. On others r²SCAN+rVV10 mostly bound small adsorbates too strongly, with mean errors of 23% for atoms, radicals and CO on bare metals, 31% for other molecules there and 41% on bare conducting compounds. Against the RPA on its own structures, on Cu, Ru, Mo and TiN, r²SCAN+rVV10 bound molecules more strongly by 0.42 eV on average (44%, in 38 cases), and atoms and radicals by 0.45 eV (12%, in 17). rev-vdW-DF2 did so by 21% and 13%. In 70 random cases, two searches that were at least as thorough as this one differed by over 0.05 eV in five (by up to 1.2 eV, or about 50%), and in a sixth only one of them found a minimum with the molecule whole. So a lower structure is missed in a few per cent or more. In 25 cases, 1.3 to 2 times the area moved the energy by 0.02 eV on average (1%), and 0.19 at most. On ten metallic faces two more held layers moved CO's and O's energies by 0.06 eV on average (2%), and by 0.13 at most. ", "adsorption_energy_eV": {"r²SCAN+rVV10": -2.27, "rev-vdW-DF2": -2.33, "vdW-DF2": -1.87, "RPBE": -1.72}, "agreement": "The 4 functionals agree on the sign. They span 0.61 eV, or 27% of r²SCAN+rVV10's value.", "in_r²SCAN+rVV10": {"geometry": {"about": "A bond here is a distance within 0.4 Å of the sum of two covalent radii, or 0.3 Å with H.", "binding": "Its C is bonded to 1 Ir of the surface.", "bonds_to_the_surface": {"adsorbate C (which had bonds to 3 H) to surface Ir": {"ang": [2.1], "bond_index_ICOBI": [0.69]}}, "height_of_its_lowest_C_over_the_outermost_O_ang": 0.95, "its_most_changed_bonds_free_and_adsorbed_ang": {"C–H": [[1.078, 1.09], [1.078, 1.09], [1.078, 1.09]]}, "angles_free_and_adsorbed_deg": {"at its bonded C": [[120.0, 120.0, 120.0], [109.8, 109.8, 109.8]]}, "largest_move_in_the_slab_but_for_H_ang": {"Ir": 0.11}, "shortest_distance_to_its_periodic_images_ang": 9.06}, "parts_of_the_energy_eV": {"straining_the_slab": 0.08, "straining_the_adsorbate": 0.3, "joining_the_two_in_those_shapes": -2.65}, "rVV10's_term_within_the_whole_eV": -0.21, "bader_charges_e": {"net_on_the_adsorbate's_atoms": -0.08, "at_its_closest_bonds_before_and_after": {"adsorbate C (which had bonds to 3 H)": [-0.1, -0.16], "surface Ir": [-0.06, 0.09]}}, "dipole_of_the_free_adsorbate_debye": 0.0, "work_function_clean_and_covered_eV": [5.76, 5.63], "d_band_centre_of_the_clean_site_from_the_fermi_level_eV": {"Ir": -2.27}, "moments_muB": {"free_adsorbate": 1.0, "clean_slab": 0.0, "slab_with_the_adsorbate": 0.0, "of_which_on_the_adsorbate_by_hirshfeld": 0.0}, "vibrations": {"about": "Harmonic and unscaled. The slab is fixed. Modes against the surface are rough, and those under 100 cm⁻¹ aren't listed.", "free_per_cm": [3295, 3294, 3111, 1401, 1401, 552], "adsorbed_per_cm": [3119, 3117, 3014, 1432, 1430, 1222, 792, 789, 502, 174, 173, 121], "change_of_zero_point_energy_on_adsorption_eV": 0.18}, "other_relaxed_structures": [{"binding": "Its C is bonded to 2 Ir of the surface; 1 of its H is bonded to 1 Ir of the surface.", "closest_bonds": ["adsorbate C (which had bonds to 3 H) to surface Ir (which had 1 O among its neighbours), 2.14 Å", "adsorbate H (which had bonds to 1 C) to surface Ir, 1.85 Å"], "energy_from_the_same_zero_eV": -1.64}], "structure": {"about": "In Å, from the slab's nearest atom, with z along the outward normal.", "cell_ang": [[10.844, 0.0, 0.0], [-5.422, 9.391, 0.0], [0.0, 0.0, 25.0]], "adsorbate": ["C -0.01 0.01 2.10", "H 0.89 0.50 2.46", "H -0.89 0.54 2.46", "H -0.03 -1.02 2.46"], "nearest_atoms_of_the_slab": ["Ir 0.00 0.00 0.00", "O -2.72 1.57 1.15", "O -0.01 -3.13 1.16", "O 2.71 1.57 1.16", "Ir -1.30 2.40 -0.04", "Ir -1.43 -2.32 -0.05", "Ir 2.72 -0.07 -0.04", "Ir -2.72 -0.07 -0.04", "Ir 1.29 2.39 -0.05", "Ir 1.42 -2.32 -0.04"]}}, "as_the_other_functionals_relaxed_it": {"rev-vdW-DF2": {"lattice_longer_by_percent": 0.6, "bond_from_its_C_to_Ir_ang": 2.12}, "vdW-DF2": {"lattice_longer_by_percent": 4.0, "bond_from_its_C_to_Ir_ang": 2.17}, "RPBE": {"lattice_longer_by_percent": 1.4, "bond_from_its_C_to_Ir_ang": 2.13}}, "orbital_levels_from_the_vacuum_eV": {"about": "An empty level within 1.2 eV of the vacuum is left out.", "r²SCAN+rVV10": {"free_adsorbate": {"highest_filled": -5.86, "lowest_empty": -2.01}}}, "runs_below": "They are those on the slab with its adsorbate, and any that ran out of memory. The references' had like inputs, and are left out with their warnings. The first steps were stopped after six on purpose, which the DFT code can call a failure.", "run_times": ["relaxations with a learned potential, and not DFT (72 atoms): 11 s on one shared H100.", "search for poses with the learned potential PET-MAD-S 1.6.0 and D3 (72 atoms): 1,048 s on 16 vCPUs (AMD EPYC).", "r²SCAN+rVV10 first steps from several poses in the DFT code, 3 runs (72 atoms): 462 to 1,174 s each on 8 vCPUs (AMD EPYC, Intel Xeon).", "r²SCAN+rVV10 relaxation (72 atoms): 162 s on 8 vCPUs (AMD EPYC).", "r²SCAN+rVV10 forces at displaced structures, for vibrations, in the DFT code (72 atoms): 2,677 s on 8 vCPUs (AMD EPYC).", "r²SCAN+rVV10 single point (72 atoms): 1,055 s on 16 vCPUs (AMD EPYC).", "r²SCAN+rVV10 single point (72 atoms): 454 s on 8 vCPUs (AMD EPYC).", "rev-vdW-DF2 relaxation (72 atoms): 149 s on 8 vCPUs (AMD EPYC).", "rev-vdW-DF2 single point (72 atoms): 143 s on 8 vCPUs (AMD EPYC).", "vdW-DF2 relaxation (72 atoms): 230 s on 8 vCPUs (AMD EPYC).", "vdW-DF2 single point (72 atoms): 169 s on 8 vCPUs (AMD EPYC).", "RPBE relaxation (72 atoms): 120 s on 8 vCPUs (AMD EPYC).", "RPBE single point (72 atoms): 179 s on 8 vCPUs (AMD EPYC)."]}